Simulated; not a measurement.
{"formula": "Sc3Rh", "space_group": "Immm", "property": "plasma frequency and Fermi velocity", "method": {"name": "r²SCAN", "program": "The DFT code and BoltzTraP2 26.3.1", "known_error": "In our tests on 28 metals, its plasma frequencies missed the measured ones by 13% in the median and were mostly too high, most of all in the magnets Fe and FeSn, at 1.7 and 2.6 times the measured."}, "notes": ["BoltzTraP2 interpolated the bands from 408 irreducible k-points. The sums over the Fermi surface are at 300 K, without spin–orbit coupling. The plasma frequency is Drude's, unscreened. All electrons are taken to have one mean free path λ, which isn't calculated. Correlations that make electrons heavier are left out."], "caution": "The crystal's structure or ground state is in some doubt; see the notes after the results.", "values": {"plasma_frequency_eV": 4.03, "rms_fermi_velocity_1e5_m_per_s": 3.91, "resistivity_times_mean_free_path_1e-16_ohm_m2": 12.5, "lowest_plasma_frequency_eV": 3.65, "highest_plasma_frequency_eV": 4.61, "resistivity_times_mean_free_path_along_best_axis_1e-16_ohm_m2": 10.6, "resistivity_times_mean_free_path_along_worst_axis_1e-16_ohm_m2": 16.3}, "structure": {"cell": {"a": 3.388, "b": 4.886, "c": 9.878}, "sites": [["Sc", "2a", 0, 0, 0], ["Sc", "4j", 0.5, 0, 0.2951], ["Rh", "2c", 0.5, 0.5, 0]], "relaxed_in": "r²SCAN", "starting_structure": "a calculated one from the Alexandria database"}, "ground_state": {"method": "r²SCAN", "program": "dft", "energy_above_hull_meV_per_atom": 32, "magnetic_order": "none"}, "notes_on_the_results": {"notes": ["The plasma frequency is 4.61 eV along a, 3.76 along b and 3.65 along c, with a root mean square of 4.03. On their own k-mesh, these sums have 0.83 states per eV and atom at the Fermi level.", "The resistivity times λ is 10.6 × 10⁻¹⁶ Ω m² along a, 12.0 along b and 16.3 along c, with a harmonic mean of 12.5.", "The remaining notes are on the crystal's structure and ground state.", "Another structure of this formula, one built by analogy with a form of Y₃Rh, in space group Pnma, lies 23 meV per atom below the crystal."]}, "run_times": {"this_property": ["r²SCAN single point with band energies, 3 runs (4 atoms, 540 k-points): from 12 s (bands at 159 k-points) to 19 s (bands at 320 k-points) on 4 vCPUs (AMD EPYC), summing to 45 s.", "BoltzTraP2, band interpolation and Boltzmann transport, 2 runs (4 atoms, 4 bands): 6 s (159 irreducible k-points) and 6 s (408 irreducible k-points) on 4 vCPUs (AMD EPYC).", "Together these used 3.8 vCPU-minutes."]}}